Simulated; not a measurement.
{"material": "monolayer WSSe (Se side down) on Ru(11-20)", "family": "contacts to monolayer semiconductors", "design": {"channel": "Se-down-WSSe", "contact": "Ru", "face": "(11-20)"}, "system": "monolayer WSSe (Se side down) on Ru(11-20)", "channel": "WSSe (Se side down)", "contact": "Ru", "contact_structure": "hcp", "contact_face": "(11-20)", "method": "One unstrained sheet on a slab of the contact, relaxed in r²SCAN+rVV10 by our DFT code, with 0.1 eV of Gaussian smearing, from a structure that the learned potential PET-MAD had chosen and relaxed. The free sheet's HSE06 band edges, with spin–orbit shifts from r²SCAN in VASP, are placed by the electrostatic potential at the sheet's innermost atoms. The values are the cells' weighted mean.", "check_against_measurements": {"summary": "Against published spectra of 18 monolayers on clean conductors (such as those of Bruix et al.), hole barriers were 0.20 eV off (root mean square, and 0.64 at worst), and the change from one channel to another 0.13 eV off, while three monolayer transistors' electron barriers (Xing et al. and Liu et al.) were 0.16 to 0.63 eV under the calculated ones. The change from one contact to another is much less sure: in those spectra it was 0.23 eV off, no better than predicting no change (0.20), and in devices, mostly of thicker flakes that were calculated as one sheet, it was 0.34 eV off against 0.42, a gain that rests on one laboratory's series, with only 5 of 14 large calculated changes measured at half their size or more. One more measured contact gave no result, as its relaxation didn't settle. A later comparison, with one spectrum each of MoSSe, WSSe, PtTe₂, phosphorene, arsenene and PbI₂ (such as that of Sakano et al.), was worse: their hole barriers were 0.38 eV off (0.73 for phosphorene), and a change of channel 0.41 eV, against 0.73 for predicting none. Beyond those, only the dichalcogenides of Mo and W, PtSe₂, InSe and GaSe were compared. The other properties, the metallic compounds and most of the other contacts weren't.", "properties": {"electron barrier": {"bar": "missed, with an error of 0.23 eV in a change of contact in spectra, against 0.20 for predicting no change, though it met the bar in devices and, over all the spectra, for a change of channel", "least_change_taken_as_resolved": "0.45 eV"}, "hole barrier": {"bar": "missed, with an error of 0.23 eV in a change of contact in spectra, against 0.20 for predicting no change, though it met the bar in devices and, over all the spectra, for a change of channel", "least_change_taken_as_resolved": "0.45 eV"}}, "failed": {"a barrier's change between two contacts, against spectra": "an error in a change of 0.23 eV, against a bar of 0.40 and 0.20 for predicting no change, though it beat that against devices"}}, "limits": "This is an ideal, clean and static contact to an undoped sheet, unlike a metal that is evaporated straight onto one. The free sheet's edges are moved rigidly, which leaves out the contact's screening of the gap and the mixing of their states. Barriers read from transistors can be far lower. Only pure Fe, Co and Ni have spin, and no charge density wave is looked for, though a contact's free top layer can relax into one. The sheet can shift one thin slab's work function by up to about 0.3 eV.", "notes": ["its edges are moved with the potential at its middle, so once carriers enter a band that lies on one side, the barriers can be off by about 0.3 eV"], "caution": "Some of these results are doubtful; see the notes after them.", "definitions": "The electron barrier is the sheet's conduction edge less the Fermi level, and the hole barrier the Fermi level less its valence edge. The spacing is between the two facing planes of atoms. The work of separation parts the two without letting either relax.", "free_sheet": {"structure": "Janus 2H", "lattice_A": [3.233, 3.233], "ionisation_energy_eV": 5.216, "electron_affinity_eV": 3.286}, "values": {"electron_barrier_eV": 1.046, "hole_barrier_eV": 0.884, "work_function_of_slab_underside_eV": 4.434, "vacuum_level_change_on_adding_sheet_eV": 0.57, "rigid_work_of_separation_J_per_m2": 1.436, "spacing_between_outer_planes_A": 2.306}, "cells": [{"contact_thickness": "6 planes", "contact_strains": [0.0384, -0.0124], "area_A2": 81.47, "weight": 0.5, "values": {"electron_barrier_eV": 1.053, "hole_barrier_eV": 0.877, "work_function_of_slab_underside_eV": 4.493, "vacuum_level_change_on_adding_sheet_eV": 0.519, "rigid_work_of_separation_J_per_m2": 1.415, "spacing_between_outer_planes_A": 2.307}, "largest_force_eV_per_A": 0.037, "structure_from_learned_potential": {"cell_A": [[9.699, 0.0, 0.0], [-4.849, 8.4, 0.0], [0.0, 0.0, 26.127]], "symbols": ["W", "S", "Se", "W", "S", "Se", "W", "S", "Se", "W", "S", "Se", "W", "S", "Se", "W", "S", "Se", "W", "S", "Se", "W", "S", "Se", "W", "S", "Se", "Ru", "Ru", "Ru", "Ru", "Ru", "Ru", "Ru", "Ru", "Ru", "Ru", "Ru", "Ru", "Ru", "Ru", "Ru", "Ru", "Ru", "Ru", "Ru", "Ru", "Ru", "Ru", "Ru", "Ru", "Ru", "Ru", "Ru", "Ru", "Ru", "Ru", "Ru", "Ru", "Ru", "Ru", "Ru", "Ru", "Ru", "Ru", "Ru", "Ru", "Ru", "Ru", "Ru", "Ru", "Ru", "Ru", "Ru", "Ru"], "positions_A": [[6.786, 1.122, 17.568], [6.75, 2.983, 19.087], [6.742, 3.009, 15.792], [5.124, 3.907, 17.557], [5.122, 5.764, 19.113], [5.092, 5.77, 15.855], [3.528, 6.735, 17.59], [3.544, 8.603, 19.112], [3.578, 8.586, 15.855], [10.005, 1.137, 17.575], [9.994, 2.994, 19.115], [9.991, 3.02, 15.866], [8.371, 3.92, 17.586], [8.359, 5.778, 19.127], [8.35, 5.786, 15.892], [6.733, 6.692, 17.588], [6.759, 8.576, 19.114], [6.783, 8.555, 15.887], [13.246, 1.111, 17.605], [13.226, 2.985, 19.115], [13.208, 2.95, 15.868], [11.609, 3.919, 17.58], [11.608, 5.789, 19.119], [11.598, 5.804, 15.891], [9.979, 6.725, 17.608], [10.024, 8.595, 19.127], [10.003, 8.586, 15.891], [-0.065, -0.008, 13.512], [-2.369, 4.203, 13.511], [3.644, 2.106, 13.489], [1.283, 6.178, 13.488], [3.916, 5.932, 13.516], [6.207, 1.761, 13.514], [-2.277, 8.18, 13.486], [0.177, 3.86, 13.486], [-3.604, 6.285, 12.248], [-1.221, 2.067, 12.255], [4.861, -0.028, 12.239], [2.46, 4.174, 12.25], [5.06, 3.877, 12.254], [2.599, 8.064, 12.248], [-1.014, 5.982, 12.243], [1.374, 1.778, 12.252], [-2.425, 4.2, 10.903], [0.0, 0.0, 10.903], [1.212, 6.3, 10.903], [3.637, 2.1, 10.903], [6.264, 1.75, 10.903], [3.839, 5.95, 10.903], [0.202, 3.85, 10.903], [-2.223, 8.05, 10.903], [-1.212, 2.1, 9.568], [-3.637, 6.3, 9.568], [2.425, 4.2, 9.568], [4.85, 0.0, 9.568], [2.627, 8.05, 9.568], [5.052, 3.85, 9.568], [1.414, 1.75, 9.568], [-1.01, 5.95, 9.568], [0.0, 0.0, 8.197], [-2.425, 4.2, 8.197], [3.637, 2.1, 8.197], [1.212, 6.3, 8.197], [3.839, 5.95, 8.197], [6.264, 1.75, 8.197], [-2.223, 8.05, 8.197], [0.202, 3.85, 8.197], [-3.637, 6.3, 7.0], [-1.212, 2.1, 7.0], [4.85, 0.0, 7.0], [2.425, 4.2, 7.0], [5.052, 3.85, 7.0], [2.627, 8.05, 7.0], [-1.01, 5.95, 7.0], [1.414, 1.75, 7.0]]}, "structure_after_dft": {"cell_A": [[9.699, 0.0, 0.0], [-4.849, 8.4, 0.0], [0.0, 0.0, 26.127]], "symbols": ["W", "S", "Se", "W", "S", "Se", "W", "S", "Se", "W", "S", "Se", "W", "S", "Se", "W", "S", "Se", "W", "S", "Se", "W", "S", "Se", "W", "S", "Se", "Ru", "Ru", "Ru", "Ru", "Ru", "Ru", "Ru", "Ru", "Ru", "Ru", "Ru", "Ru", "Ru", "Ru", "Ru", "Ru", "Ru", "Ru", "Ru", "Ru", "Ru", "Ru", "Ru", "Ru", "Ru", "Ru", "Ru", "Ru", "Ru", "Ru", "Ru", "Ru", "Ru", "Ru", "Ru", "Ru", "Ru", "Ru", "Ru", "Ru", "Ru", "Ru", "Ru", "Ru", "Ru", "Ru", "Ru", "Ru"], "positions_A": [[6.769, 1.107, 17.541], [6.743, 2.962, 19.071], [6.732, 3.006, 15.793], [5.113, 3.897, 17.56], [5.112, 5.759, 19.104], [5.075, 5.757, 15.86], [3.517, 6.732, 17.586], [3.534, 8.604, 19.09], [3.574, 8.57, 15.84], [10.002, 1.12, 17.55], [9.984, 2.978, 19.094], [9.991, 3.016, 15.86], [8.36, 3.914, 17.572], [8.355, 5.772, 19.1], [8.314, 5.753, 15.822], [6.727, 6.668, 17.568], [6.753, 8.555, 19.082], [6.788, 8.531, 15.863], [13.246, 1.098, 17.592], [13.211, 2.972, 19.106], [13.197, 2.947, 15.872], [11.596, 3.915, 17.577], [11.574, 5.797, 19.087], [11.582, 5.802, 15.87], [9.948, 6.726, 17.561], [10.018, 8.575, 19.098], [9.979, 8.595, 15.827], [-0.11, 0.001, 13.559], [-2.382, 4.281, 13.575], [3.604, 2.214, 13.529], [1.326, 6.168, 13.492], [3.98, 5.844, 13.571], [6.208, 1.691, 13.562], [-2.331, 8.18, 13.49], [0.21, 3.773, 13.526], [-3.613, 6.256, 12.22], [-1.228, 2.068, 12.249], [4.858, -0.024, 12.239], [2.472, 4.163, 12.224], [5.071, 3.868, 12.234], [2.598, 8.096, 12.219], [-1.014, 5.978, 12.242], [1.357, 1.793, 12.234], [-2.425, 4.2, 10.915], [0.0, 0.0, 10.915], [1.212, 6.3, 10.915], [3.637, 2.1, 10.915], [6.264, 1.75, 10.915], [3.839, 5.95, 10.915], [0.202, 3.85, 10.915], [-2.223, 8.05, 10.915], [-1.212, 2.1, 9.573], [-3.637, 6.3, 9.573], [2.425, 4.2, 9.573], [4.85, 0.0, 9.573], [2.627, 8.05, 9.573], [5.052, 3.85, 9.573], [1.414, 1.75, 9.573], [-1.01, 5.95, 9.573], [0.0, 0.0, 8.219], [-2.425, 4.2, 8.219], [3.637, 2.1, 8.219], [1.212, 6.3, 8.219], [3.839, 5.95, 8.219], [6.264, 1.75, 8.219], [-2.223, 8.05, 8.219], [0.202, 3.85, 8.219], [-3.637, 6.3, 6.982], [-1.212, 2.1, 6.982], [4.85, 0.0, 6.982], [2.425, 4.2, 6.982], [5.052, 3.85, 6.982], [2.627, 8.05, 6.982], [-1.01, 5.95, 6.982], [1.414, 1.75, 6.982]]}}, {"contact_thickness": "7 planes", "contact_strains": [0.0384, -0.0124], "area_A2": 81.47, "weight": 0.5, "values": {"electron_barrier_eV": 1.039, "hole_barrier_eV": 0.891, "work_function_of_slab_underside_eV": 4.376, "vacuum_level_change_on_adding_sheet_eV": 0.62, "rigid_work_of_separation_J_per_m2": 1.458, "spacing_between_outer_planes_A": 2.304}, "largest_force_eV_per_A": 0.033, "structure_from_learned_potential": {"cell_A": [[9.699, 0.0, 0.0], [-4.849, 8.4, 0.0], [0.0, 0.0, 27.473]], "symbols": ["W", "S", "Se", "W", "S", "Se", "W", "S", "Se", "W", "S", "Se", "W", "S", "Se", "W", "S", "Se", "W", "S", "Se", "W", "S", "Se", "W", "S", "Se", "Ru", "Ru", "Ru", "Ru", "Ru", "Ru", "Ru", "Ru", "Ru", "Ru", "Ru", "Ru", "Ru", "Ru", "Ru", "Ru", "Ru", "Ru", "Ru", "Ru", "Ru", "Ru", "Ru", "Ru", "Ru", "Ru", "Ru", "Ru", "Ru", "Ru", "Ru", "Ru", "Ru", "Ru", "Ru", "Ru", "Ru", "Ru", "Ru", "Ru", "Ru", "Ru", "Ru", "Ru", "Ru", "Ru", "Ru", "Ru", "Ru", "Ru", "Ru", "Ru", "Ru", "Ru", "Ru", "Ru"], "positions_A": [[3.949, 3.239, 18.921], [3.937, 5.096, 20.46], [3.933, 5.123, 17.214], [2.312, 6.022, 18.932], [2.3, 7.881, 20.472], [2.291, 7.887, 17.236], [0.674, 8.794, 18.932], [0.701, 10.677, 20.459], [0.728, 10.657, 17.23], [7.189, 3.212, 18.952], [7.169, 5.087, 20.461], [7.15, 5.051, 17.216], [5.552, 6.022, 18.926], [5.549, 7.892, 20.465], [5.538, 7.906, 17.234], [3.92, 8.826, 18.953], [3.967, 10.697, 20.472], [3.946, 10.69, 17.236], [10.428, 3.225, 18.914], [10.391, 5.085, 20.433], [10.382, 5.112, 17.135], [8.765, 6.009, 18.903], [8.763, 7.866, 20.458], [8.731, 7.872, 17.2], [7.168, 8.837, 18.936], [7.185, 10.706, 20.458], [7.221, 10.688, 17.201], [0.074, -0.119, 14.839], [-2.428, 4.23, 14.845], [3.556, 2.103, 14.868], [1.269, 6.309, 14.865], [3.825, 5.939, 14.84], [6.208, 1.877, 14.838], [-2.13, 8.019, 14.872], [0.147, 3.855, 14.869], [-3.602, 6.279, 13.592], [-1.205, 2.077, 13.585], [4.882, -0.014, 13.59], [2.415, 4.172, 13.596], [5.014, 3.872, 13.595], [2.627, 8.076, 13.588], [-0.998, 5.972, 13.597], [1.388, 1.764, 13.59], [-2.425, 4.2, 12.261], [0.0, 0.0, 12.261], [1.212, 6.3, 12.261], [3.637, 2.1, 12.261], [6.264, 1.75, 12.261], [3.839, 5.95, 12.261], [0.202, 3.85, 12.261], [-2.223, 8.05, 12.261], [-1.212, 2.1, 10.917], [-3.637, 6.3, 10.917], [2.425, 4.2, 10.917], [4.85, 0.0, 10.917], [2.627, 8.05, 10.917], [5.052, 3.85, 10.917], [1.414, 1.75, 10.917], [-1.01, 5.95, 10.917], [0.0, 0.0, 9.551], [-2.425, 4.2, 9.551], [3.637, 2.1, 9.551], [1.212, 6.3, 9.551], [3.839, 5.95, 9.551], [6.264, 1.75, 9.551], [-2.223, 8.05, 9.551], [0.202, 3.85, 9.551], [-3.637, 6.3, 8.215], [-1.212, 2.1, 8.215], [4.85, 0.0, 8.215], [2.425, 4.2, 8.215], [5.052, 3.85, 8.215], [2.627, 8.05, 8.215], [-1.01, 5.95, 8.215], [1.414, 1.75, 8.215], [-2.425, 4.2, 7.0], [0.0, 0.0, 7.0], [1.212, 6.3, 7.0], [3.637, 2.1, 7.0], [6.264, 1.75, 7.0], [3.839, 5.95, 7.0], [0.202, 3.85, 7.0], [-2.223, 8.05, 7.0]]}, "structure_after_dft": {"cell_A": [[9.699, 0.0, 0.0], [-4.849, 8.4, 0.0], [0.0, 0.0, 27.473]], "symbols": ["W", "S", "Se", "W", "S", "Se", "W", "S", "Se", "W", "S", "Se", "W", "S", "Se", "W", "S", "Se", "W", "S", "Se", "W", "S", "Se", "W", "S", "Se", "Ru", "Ru", "Ru", "Ru", "Ru", "Ru", "Ru", "Ru", "Ru", "Ru", "Ru", "Ru", "Ru", "Ru", "Ru", "Ru", "Ru", "Ru", "Ru", "Ru", "Ru", "Ru", "Ru", "Ru", "Ru", "Ru", "Ru", "Ru", "Ru", "Ru", "Ru", "Ru", "Ru", "Ru", "Ru", "Ru", "Ru", "Ru", "Ru", "Ru", "Ru", "Ru", "Ru", "Ru", "Ru", "Ru", "Ru", "Ru", "Ru", "Ru", "Ru", "Ru", "Ru", "Ru", "Ru", "Ru"], "positions_A": [[3.954, 3.212, 18.9], [3.932, 5.073, 20.443], [3.938, 5.111, 17.219], [2.304, 6.011, 18.922], [2.306, 7.872, 20.445], [2.262, 7.845, 17.169], [0.678, 8.766, 18.914], [0.705, 10.649, 20.43], [0.74, 10.627, 17.205], [7.196, 3.193, 18.938], [7.159, 5.069, 20.454], [7.145, 5.049, 17.231], [5.542, 6.018, 18.928], [5.52, 7.899, 20.434], [5.535, 7.899, 17.21], [3.899, 8.824, 18.903], [3.97, 10.671, 20.443], [3.933, 10.7, 17.173], [10.421, 3.208, 18.889], [10.39, 5.059, 20.423], [10.378, 5.104, 17.133], [8.764, 5.994, 18.91], [8.76, 7.858, 20.45], [8.72, 7.855, 17.207], [7.163, 8.832, 18.932], [7.182, 10.701, 20.438], [7.225, 10.668, 17.188], [0.085, -0.118, 14.85], [-2.499, 4.385, 14.89], [3.508, 2.11, 14.905], [1.268, 6.377, 14.918], [3.884, 5.806, 14.883], [6.167, 1.882, 14.845], [-2.063, 7.924, 14.919], [0.117, 3.801, 14.899], [-3.616, 6.289, 13.553], [-1.216, 2.084, 13.577], [4.873, -0.034, 13.567], [2.407, 4.177, 13.586], [5.016, 3.87, 13.557], [2.638, 8.063, 13.584], [-0.993, 5.958, 13.57], [1.387, 1.786, 13.562], [-2.425, 4.2, 12.258], [0.0, 0.0, 12.258], [1.212, 6.3, 12.258], [3.637, 2.1, 12.258], [6.264, 1.75, 12.258], [3.839, 5.95, 12.258], [0.202, 3.85, 12.258], [-2.223, 8.05, 12.258], [-1.212, 2.1, 10.921], [-3.637, 6.3, 10.921], [2.425, 4.2, 10.921], [4.85, 0.0, 10.921], [2.627, 8.05, 10.921], [5.052, 3.85, 10.921], [1.414, 1.75, 10.921], [-1.01, 5.95, 10.921], [0.0, 0.0, 9.559], [-2.425, 4.2, 9.559], [3.637, 2.1, 9.559], [1.212, 6.3, 9.559], [3.839, 5.95, 9.559], [6.264, 1.75, 9.559], [-2.223, 8.05, 9.559], [0.202, 3.85, 9.559], [-3.637, 6.3, 8.234], [-1.212, 2.1, 8.234], [4.85, 0.0, 8.234], [2.425, 4.2, 8.234], [5.052, 3.85, 8.234], [2.627, 8.05, 8.234], [-1.01, 5.95, 8.234], [1.414, 1.75, 8.234], [-2.425, 4.2, 6.987], [0.0, 0.0, 6.987], [1.212, 6.3, 6.987], [3.637, 2.1, 6.987], [6.264, 1.75, 6.987], [3.839, 5.95, 6.987], [0.202, 3.85, 6.987], [-2.223, 8.05, 6.987]]}}], "notes_on_the_results": {"notes": ["the sheet is polar, so its ionisation energy and affinity are those of the side that faces the contact; on the free sheet's far side the vacuum level differs from that side's by +0.71 eV, in r²SCAN", "the sheet is chemically bound, by over 1 J/m², so mixed states may lie in its gap, and the barriers only say where the free sheet's edges would lie"]}, "run_times": ["starting structure from the learned potential PET-MAD, 2 runs (75 to 83 atoms): 59 to 62 s each on 16 vCPUs (AMD EPYC).", "r²SCAN+rVV10 relaxation in our DFT code, 2 runs (75 to 83 atoms): 600 to 1,044 s each on 16 vCPUs (Intel Xeon).", "r²SCAN+rVV10 single point in our DFT code, 2 runs (75 to 83 atoms): 122 to 259 s each on 60 vCPUs (AMD EPYC, Intel Xeon).", "r²SCAN+rVV10 single points on the whole and its two parts in our DFT code, 2 runs (75 to 83 atoms): 246 to 422 s each on 16 vCPUs (AMD EPYC, Intel Xeon)."]}